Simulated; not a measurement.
{"title": "GeH₃* → GeH₂* + H*, at the two atoms of one dimer (Ge–GeH₃ and Ge–H) on Ge(001)-2×1, strained by −1.5% in its plane", "sort": "decomposition of an adsorbed fragment", "process": "epitaxy on Ge from the vapour, or its doping, pretreatment or contamination", "equation": "GeH₃* → GeH₂* + H*", "surface": "Ge(001)-2×1, strained by −1.5% in its plane: rows of dimers, eight to a cell. It is clean but for the reacting site. The site is the two atoms of one dimer (Ge and Ge), of which the first bears GeH₃ and the second H. In the equation, * marks a group on the surface.", "series": [{"series": "decomposition of an adsorbed fragment, as the strain changes (reaction: GeH₃* → GeH₂* + H*; crystal: Ge; face: (001)-2×1; cover of the other sites: none; other atom's group: H; at the two atoms of one dimer (Ge–GeH₃ and Ge–H))", "what_changes": "the strain", "here": "strained by −1.5% in its plane"}, {"series": "decomposition of an adsorbed fragment, as the crystal changes (reaction: GeH₃* → GeH₂* + H*; face: (001)-2×1; cover of the other sites: none; site: the two atoms of one dimer; other atom's group: H; strain: strained by −1.5% in its plane)", "what_changes": "the crystal", "here": "Ge, at the two atoms of one dimer (Ge–GeH₃ and Ge–H)"}, {"series": "decomposition of an adsorbed fragment, as the reaction changes (crystal: Ge; face: (001)-2×1; cover of the other sites: none; site: the two atoms of one dimer; other atom's group: H; strain: strained by −1.5% in its plane)", "what_changes": "the reaction", "here": "GeH₃* → GeH₂* + H*, at the two atoms of one dimer (Ge–GeH₃ and Ge–H)"}], "method": {"slab": "The slab has 7 atomic layers, and was built, before its strain, at the bulk's r²SCAN+rVV10 lattice constants. Its lowest two layers are held, as is the underside's ending of H. The top's reconstruction and cover were chosen, and weren't tested against others. For this record DFT relaxed all but the 64 held atoms of the slab's 149 (Ge₁₁₃H₃₆), in a periodic cell of 15.76 by 15.76 Å at 90° (2.48 nm²) that is 25 Å high.", "dft": "Plane-wave PAW DFT in our DFT code, with a cutoff of 510 eV (around which the plane waves fade out), the single k-point (0.25, 0.25), Gaussian smearing of 0.02 eV and a dipole correction. Structures were converged on r²SCAN+rVV10's own forces, to 0.03 eV/Å unless a doubt says otherwise, by our optimiser, in which a learned potential only chooses the next point. Each energy is then a single point with a search for lower electronic states, magnetic ones included. The values in HSE06-D3(BJ), rev-vdW-DF2 and RPBE are such single points on r²SCAN+rVV10's structures, and not those methods' own minima or saddles. RPBE has no dispersion term, so can put a state that dispersion binds, as it does a large adsorbed molecule, far too high.", "search": "Paths were searched with the potential PET-MAD (PET-MAD-S 1.6, learned from r²SCAN without spin), with D3(BJ) added. From 7 choices of reacting atoms it relaxed 331 poses with the bonds half made, tried to climb from 14 of them to saddles, and drove the bonds from 30 other starts, and found 20 paths, repeats included. The choices were of these sorts: the group's H moves to a surface Ge atom that is two bonds from its site, and its Ge atom bonds to a surface Ge atom that is bonded to its site; the group's H moves to a surface Ge atom that is two bonds from its site, and its Ge atom bonds to a surface Ge atom that is two bonds from its site; the group's H moves to a surface Ge atom that is three or more bonds from its site, and its Ge atom bonds to a surface Ge atom that is bonded to its site; the group's H moves to a surface Ge atom that is three or more bonds from its site, and its Ge atom bonds to a surface Ge atom that is two bonds from its site. 4 of the lowest paths were then tried in DFT. The record gives one that runs downhill from the gas if there is one, and otherwise the lowest, preferring those without side reactions. Each saddle has a negative curvature in DFT, and was followed down on both sides. A lower path, or another reaction altogether, may exist.", "warnings": "The optimiser's points go through the program's interface for dynamics, which can warn of a trajectory's energy whenever the search jumps to an unrelated structure. A real change of electronic state at a given structure shows against its single point, and is then listed as a doubt."}, "known_errors": ["This sort of step missed our check against measurements. Against a barrier that we estimated from the measured lifetime of SiH₃ on Si(001) and an assumed prefactor, with zero-point terms added and the lowest of our mechanisms, r²SCAN+rVV10 was 0.34 eV too low (36% of its size). On the same structures the error was 0.34 eV (37%) in HSE06-D3(BJ), 0.53 eV (56%) in rev-vdW-DF2, 0.40 eV (43%) in RPBE.", "In 94 random steps of this kind, a second search with two to four times the tries found a path more than 0.1 eV lower, or one with no barrier, in 6, where barriers averaged 1.0 eV. Six slower ones hadn't ended, and neither search can find a mechanism that wasn't among its routes.", "On our structures, mostly of non-metals, VASP's single points repeated 133 of r²SCAN+rVV10's barriers to 0.008 eV on average (1% of their mean size), and 159 reaction energies to 0.012 eV (1%). A finer k-mesh moved such values by under 0.01 eV on average (under 1%), and by 0.17 eV at most.", "Energies are electronic ones, extrapolated to no smearing, with no zero-point, thermal or entropy terms and no spin–orbit coupling. They hold for this slab and coverage, and the slab's size wasn't varied for this case."], "doubts": ["Some of these results are doubtful; see the notes after them."], "reacting_bonds": {"site_and_mechanism": "the group's H moves to a surface Ge atom that is three or more bonds from its site", "bonds_to_form": ["H147–Ge10"], "bonds_to_break": ["Ge146–H147"]}, "outcome": "One saddle was found on the path.", "values": [{"quantity": "barrier", "definition": "The energy of the saddle less that of the surface before the step.", "eV": null}, {"quantity": "reverse barrier", "definition": "The energy of the saddle less that of the path's end.", "eV": null}, {"quantity": "reaction energy", "definition": "The energy of the path's end less that of the surface before the step. It's negative where the step releases energy. The product is the minimum in which this path ends, and may not be the lowest.", "eV": {"r²SCAN+rVV10": 0.53, "HSE06-D3(BJ)": 0.6, "rev-vdW-DF2": 0.51, "RPBE": 0.73}, "agreement": "The slab's 3 methods with dispersion agree on the sign, and span 0.09 eV, or 17% of r²SCAN+rVV10's value. RPBE, without dispersion, has the same sign as r²SCAN+rVV10."}, {"quantity": "reaction energy to the lowest product found", "definition": "The same equation's energy, to the lowest product of a separate search over sites and conformers, which was built by rule and relaxed by DFT. No path to that product was calculated. This case's series take this value. Its route or site, before it relaxed: the group's Ge atom bridges to a Ge atom of the next dimer along the row, and what it loses takes that dimer's other atom. In it Ge15 is bonded to Ge27, Ge16, Ge146 and Ge31; Ge16 is bonded to H147, Ge28, Ge32 and Ge15; Ge146 is bonded to H149, H148, Ge11 and Ge15; H147 is bonded to Ge16.", "eV": {"r²SCAN+rVV10": -0.46, "HSE06-D3(BJ)": -0.39, "rev-vdW-DF2": -0.28, "RPBE": -0.19}, "agreement": "The slab's 3 methods with dispersion agree on the sign, and span 0.18 eV, or 39% of r²SCAN+rVV10's value. RPBE, without dispersion, has the same sign as r²SCAN+rVV10."}], "notes": ["No rate is given, since the barrier or the vibrations that were calculated don't support one."], "states": {"about": "All of these are r²SCAN+rVV10's, unless a key names another method. An atom's number is its place in the cell, and a bonded neighbour is any atom within about 1.3 times the sum of the covalent radii, which at a saddle can be a mere contact. Energies count from the surface before the step, with any arriving gas far away. An imaginary wavenumber is from DFT's curvature along a direction that the optimiser's model gave, so its size is a lower limit. Stiff vibrations are the harmonic ones above 1300 cm⁻¹, of the atoms around the reacting bonds alone. Bader's charges are left out where their basins were doubtful, and on a slab with covalent bonds between like atoms, where their signs can mislead. Löwdin's are on another scale, and are too positive by the electrons that their orbitals miss, as their mean shows. A slab's gap and edges are those of the whole thin slab at its k-points, surface states and underside included, so they aren't the material's own. Those points omit Γ, so they can overstate even the slab's gap, and serve only to compare states. The dipole is the whole cell's, and is positive where its positive end is on top.", "in_order": [{"state": "the surface before the step", "is": "a minimum", "energy_eV": 0.0, "lengths_Å": {"H147–Ge10": 3.82, "Ge146–H147": 1.53}, "stiff_vibrations_per_cm": [2102, 2127, 2137], "bonded_neighbours_Å": {"Ge10": "Ge22 2.43, Ge26 2.43, Ge9 2.52", "Ge15": "Ge31 2.42, Ge27 2.42, Ge16 2.51", "Ge146": "H148 1.53, H149 1.53, H147 1.53, Ge11 2.41", "H147": "Ge146 1.53"}, "loewdin_charges_e": {"Ge10": 0.2, "Ge15": 0.21, "Ge146": 0.29, "H147": -0.04, "mean of all atoms": 0.03}, "gap_eV": {"r²SCAN+rVV10": 0.81, "HSE06-D3(BJ)": 1.18}, "band_edges_from_the_vacuum_eV": {"r²SCAN+rVV10": {"highest_filled": -5.08, "lowest_empty": -4.27}, "HSE06-D3(BJ)": {"highest_filled": -5.19, "lowest_empty": -4.02}}, "dipole_e_Å": -0.05}, {"state": "the path's start", "is": "a minimum", "energy_eV": 0.0, "lengths_Å": {"H147–Ge10": 3.92, "Ge146–H147": 1.53}}, {"state": "the saddle", "is": "a saddle", "energy_eV": 1.27, "lengths_Å": {"H147–Ge10": 1.63, "Ge146–H147": 2.43}, "angles_deg": {"Ge146–H147–Ge10": 130}, "imaginary_wavenumber_per_cm": 239, "stiff_vibrations_per_cm": [1472, 2006, 2049], "bonded_neighbours_Å": {"Ge10": "H147 1.63, Ge22 2.44, Ge26 2.44, Ge9 2.66", "Ge15": "Ge31 2.42, Ge27 2.44, Ge16 2.52", "Ge146": "H149 1.54, H148 1.55, Ge11 2.47", "H147": "Ge10 1.63"}, "loewdin_charges_e": {"Ge10": 0.08, "Ge15": 0.2, "Ge146": 0.34, "H147": -0.06, "mean of all atoms": 0.03}, "gap_eV": {"r²SCAN+rVV10": 0.42, "HSE06-D3(BJ)": 0.71}, "dipole_e_Å": -0.01}, {"state": "the path's end", "is": "a minimum", "energy_eV": 0.53, "lengths_Å": {"H147–Ge10": 1.55, "Ge146–H147": 3.99}, "bonded_neighbours_Å": {"Ge10": "H147 1.55, Ge22 2.45, Ge26 2.45, Ge9 2.58", "Ge15": "Ge31 2.42, Ge27 2.46, Ge16 2.53", "Ge146": "H149 1.53, H148 1.53, Ge11 2.35, Ge27 2.61", "H147": "Ge10 1.55"}, "loewdin_charges_e": {"Ge10": 0.06, "Ge15": 0.2, "Ge146": 0.3, "H147": -0.04, "mean of all atoms": 0.03}, "gap_eV": {"r²SCAN+rVV10": 0.76, "HSE06-D3(BJ)": 1.11}, "dipole_e_Å": -0.02, "other_bonds_since_the_reactants": "Ge27–Ge146 formed"}]}, "structures": {"about": "Positions in Å of the reacting groups and the atoms that hold them, with the vacuum along +z. The slab is periodic in its plane, so two bonded atoms may be printed a cell apart. The minima and saddles are r²SCAN+rVV10's.", "the path's start": "Ge9 0.58 7.88 15.86; Ge10 2.96 7.88 15.02; Ge11 8.67 7.88 15.45; Ge15 8.93 11.86 15.05; Ge16 11.31 11.80 15.85; Ge22 3.86 5.78 14.22; Ge26 3.86 9.99 14.22; Ge27 7.98 9.82 14.14; Ge31 7.97 13.93 14.22; Ge146 7.59 7.88 17.60; H147 6.08 7.87 17.40; H148 7.99 6.64 18.40; H149 7.98 9.13 18.39", "the saddle": "Ge9 0.75 7.88 15.98; Ge10 3.35 7.89 15.41; Ge11 8.56 7.88 15.27; Ge15 8.91 11.91 15.03; Ge16 11.28 11.81 15.88; Ge22 3.86 5.83 14.21; Ge26 3.86 9.93 14.18; Ge27 7.96 9.91 14.00; Ge31 7.93 13.96 14.22; Ge146 6.71 8.75 16.65; H147 4.43 7.93 16.63; H148 7.02 9.37 18.04; H149 5.87 9.80 15.90", "the path's end": "Ge9 0.62 7.88 15.92; Ge10 3.16 7.89 15.47; Ge11 8.85 7.80 15.30; Ge15 8.93 11.94 15.01; Ge16 11.31 11.82 15.87; Ge22 3.80 5.86 14.26; Ge26 3.82 9.91 14.26; Ge27 7.96 9.91 14.01; Ge31 7.92 13.99 14.21; Ge146 7.58 9.36 16.53; H147 3.89 7.89 16.84; H148 8.29 10.44 17.35; H149 6.06 9.42 16.60"}, "notes_on_the_results": {"doubts": ["Another proposed path, which might be lower, came to nothing in DFT. A fragment took another site first."]}, "run_times": ["relaxations with the learned potential PET-MAD and D3(BJ) (149 atoms): 48 s on 8 vCPUs (AMD EPYC).", "r²SCAN+rVV10 relaxation in our DFT code, with the learned potential PET-MAD choosing the steps, 9 runs (149 to 151 atoms): 134 to 487 s each on 16 vCPUs (AMD EPYC, Intel Xeon, Intel Xeon Platinum 8259CL).", "r²SCAN+rVV10 single point in our DFT code, with a search for lower electronic states, 12 runs (149 atoms): 203 to 1,199 s each on 16 vCPUs (AMD EPYC, AMD EPYC 9755, Intel Xeon, Intel Xeon 6975P-C).", "search for the step's paths with the learned potential PET-MAD and D3(BJ), 2 runs (149 atoms): 3,502 to 6,708 s each on 16 vCPUs (AMD EPYC, Intel Xeon).", "r²SCAN+rVV10 search for saddles and their ends in our DFT code, with the learned potential PET-MAD choosing the steps, 2 runs (149 atoms): 23,243 to 36,537 s each on 16 vCPUs (AMD EPYC, Intel Xeon).", "search for the lowest product with the learned potential PET-MAD and D3(BJ) (149 atoms): 474 s on 16 vCPUs (AMD EPYC).", "rev-vdW-DF2 single point in our DFT code, with a search for lower electronic states, 5 runs (149 atoms): 167 to 616 s each on 16 vCPUs (AMD EPYC, Intel Xeon, Intel Xeon 6975P-C).", "RPBE single point in our DFT code, with a search for lower electronic states, 5 runs (149 atoms): 216 to 411 s each on 16 vCPUs (AMD EPYC, AMD EPYC 9755, Intel Xeon, Intel Xeon 6975P-C).", "a run of our DFT code that needed more memory (149 atoms): 692 s on 16 vCPUs (Intel Xeon).", "HSE06-D3(BJ) single point in our DFT code, with a search for lower electronic states, 2 runs (149 atoms): 1,523 to 1,524 s each on 32 vCPUs (AMD EPYC 9755, Intel Xeon).", "r²SCAN+rVV10 force constants by finite differences in our DFT code, 4 runs (149 atoms): 1,963 to 13,101 s each on 16 vCPUs (AMD EPYC, Intel Xeon).", "HSE06-D3(BJ) single point in our DFT code, with a search for lower electronic states, 3 runs (149 atoms): 35 to 39 s each on one H100."]}